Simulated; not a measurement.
{"formula": "La2Ge2Bi", "space_group": "P4/mbm", "property": "plasma frequency and Fermi velocity", "method": {"name": "r²SCAN+rVV10", "program": "The DFT code and BoltzTraP2 26.3.1", "known_error": "In our tests on 28 metals, its plasma frequencies missed the measured ones by 13% in the median and were mostly too high, most of all in the magnets Fe and FeSn, at 1.7 and 2.6 times the measured."}, "notes": ["BoltzTraP2 interpolated the bands from 512 irreducible k-points. The sums over the Fermi surface are at 300 K, without spin–orbit coupling. The plasma frequency is Drude's, unscreened. All electrons are taken to have one mean free path λ, which isn't calculated. Correlations that make electrons heavier are left out."], "structure": {"cell": {"a": 7.818, "c": 4.433}, "sites": [["La", "4g", 0.1791, 0.6791, 0], ["Ge", "4h", 0.3857, 0.8857, 0.5], ["Bi", "2b", 0, 0, 0.5]], "relaxed_in": "r²SCAN+rVV10", "starting_structure": "a calculated one from the Alexandria database"}, "values": {"plasma_frequency_eV": 3.38, "rms_fermi_velocity_1e5_m_per_s": 5.09, "resistivity_times_mean_free_path_1e-16_ohm_m2": 23.2, "lowest_plasma_frequency_eV": 2.83, "highest_plasma_frequency_eV": 4.27, "resistivity_times_mean_free_path_along_best_axis_1e-16_ohm_m2": 14.4, "resistivity_times_mean_free_path_along_worst_axis_1e-16_ohm_m2": 33.7}, "ground_state": {"method": "r²SCAN+rVV10", "program": "dft", "energy_above_hull_meV_per_atom": 92, "magnetic_order": "none"}, "notes_on_the_results": {"notes": ["The plasma frequency is 2.83 eV in the ab plane and 4.27 along c, with a root mean square of 3.38. On their own k-mesh, these sums have 0.46 states per eV and atom at the Fermi level.", "The resistivity times λ is 33.7 × 10⁻¹⁶ Ω m² in the ab plane and 14.4 along c, with a harmonic mean of 23.2."]}, "run_times": {"this_property": ["r²SCAN+rVV10 single point with band energies, 7 runs (10 atoms, 160 k-points): from 12 s (bands at 40 k-points) to 48 s (bands at 320 k-points) on 16 vCPUs (Intel Xeon), summing to 3.1 min.", "BoltzTraP2, band interpolation and Boltzmann transport, 4 runs (10 atoms, 6 bands): from 3 s (210 irreducible k-points) to 8 s (512 irreducible k-points) on 4 vCPUs (AMD EPYC), summing to 21 s.", "Together these used 52 vCPU-minutes."]}}